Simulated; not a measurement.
{"step": "SiH4* + F* → SiH3* + HF*", "face": "tetragonal MoSi₂(112)", "about": "Part of a network of reactions for the thermal atomic layer deposition of MoSi2 on itself. The slab was cut from the crystal at rev-vdW-DF2's lattice (a = 3.215, c = 7.867 Å), and is 8.3 Å thick, with its lowest 57% of atoms held and Si outermost. In rev-vdW-DF2 it had the lowest surface energy of 19 endings of 9 low-index faces that aren't polar, each in its smallest cell, at chemical potentials midway between those of the film's equilibria with its two neighbouring solids. In rev-vdW-DF2's tests of this slab with Cl, CO and an adatom, a finer k-mesh than the energies' moved an energy of adsorption by up to 0.02 eV (1.8%), a wider cell (where the site was the same) by 0.03 eV (2.3%), and more held layers by 0.09 eV (7.4%), where the percentages are of those energies' mean size. Its outer atoms shift off their symmetric places, in patterns that lie within 0.02 eV a cell of one another. The film is taken to be this form of the crystal, though it may grow in another, or be amorphous.", "method": "Plane-wave PAW DFT in our DFT code. rev-vdW-DF2 made the structures and vibrations, from starts that learned potentials proposed, and r²SCAN+rVV10, optB88-vdW and RPBE are single points on those structures. optB88-vdW is close kin to rev-vdW-DF2, so their agreement shows little, and RPBE has no dispersion, so it binds large fragments too weakly. A star marks what is adsorbed. Each fragment is alone in its cell on a clean face, where a film that grows is crowded and rough. Energies are electronic, with no zero-point energy unless they say so. The slab is Mo24Si60, with its lowest 48 atoms held, in a cell of 1.24 nm² by 25 Å, with a dipole correction. Its k-mesh is 2×2 shifted for structures and 3×3 for energies, which are extrapolated from a Gaussian smearing of 0.2 eV. Each energy had a search for lower electronic states. rev-vdW-DF2's also tested for a magnet, and the other methods have spin only where it found one. Wavenumbers are with the slab held still, so by the reduced mass the stretch of a bond to one of its atoms is too low, by up to about half where that atom is much the lighter. Reactants and products are each at their lowest found, and apart, from runs that aren't among those timed here. For a metal complex that any cycle doses, a whole silane, H2, O2, O3 and N2O, that is only among the forms in which it lands from the gas. Atoms count as bonded within 1.22 times the sum of their covalent radii plus 0.1 Å, and hollows of different stacking aren't told apart.", "search": "The learned potential PET-MAD began 18 scans and 40 guesses with the bonds half made, and refined the lowest, which it also tried at 24 other places. Another learned potential climbed from 32 copies of the lowest tops. DFT tried 4 of the lowest paths, and a lower one may exist. Moves between sites and conformers are taken to be faster than the step. One calculator jumped between all these structures, which is the likely cause of any warning on its trajectory's energy.", "known_errors": ["Against 15 barriers of small molecules on Ru, Rh, Ir and NiAl, derived from measurements (three are those of functionals that match molecular beams, one of them RPBE), the mean absolute error was 0.41 eV (46% of the mean size) in rev-vdW-DF2, 0.50 (55%) in r²SCAN+rVV10, 0.35 (39%) in optB88-vdW and 0.16 (18%) in RPBE. On average rev-vdW-DF2 put the 7 from the gas 0.56 eV (77%) too low, the 5 splittings on the surface 0.29 eV (31%) too low and the 3 recombinations 0.28 eV (22%) too high. In rev-vdW-DF2, 29 differences between them of over 0.2 eV (0.87 on average) were 58% off, and 86% had the right sign. So rev-vdW-DF2 missed our pass mark (0.2 eV and 25%, with differences under 50% off and 85% right in sign). RPBE met it. Trends between faces are barely tested. No measured case had a halogen, a precursor or a large ligand, or was on Mo or a silicide.", "A random 162 steps were searched again on PET-MAD alone, about three times as hard and from another seed. In rev-vdW-DF2 its top was over 0.1 eV lower (about 14% of a typical barrier) in 24, and that much higher in 11. Only 10 of the lower ones were converged saddles that lead to the products, and those were at most 0.5 eV lower.", "As a test of the program alone, VASP made r²SCAN+rVV10 single points on the same structures for 1099 steps of smaller fragments without spin. Its barriers differed from our DFT code's by a mean 0.004 eV (0.6% of their mean size), and by at most 0.03."], "outcome": "The top is a saddle that was converged on DFT's forces, with a negative curvature along its mode. DFT relaxations from its two sides gave the structures before and after it. Those could stop at 0.05 eV/Å, so either may be a shelf and no true minimum.", "top_above_the_reactants_eV": {"rev-vdW-DF2": 1.93, "r²SCAN+rVV10": 2.02, "optB88-vdW": 2.05, "RPBE": 2.05, "range": "0.12 eV, 6% of their mean size (0.12 eV without RPBE)"}, "reaction_energy_eV": {"rev-vdW-DF2": 0.9, "r²SCAN+rVV10": 0.94, "optB88-vdW": 0.99, "RPBE": 0.83, "range": "0.16 eV, 17% of their mean size (0.09 eV without RPBE)", "signs": "agree"}, "rates": {"about": "By transition-state theory, at kT/h over the highest in free energy of the top and the two sides, with no tunnelling, diffusion or count of equivalent paths. Where two fragments meet, a constant is per site, and is to be multiplied by both coverages. The adsorbate's atoms vibrate harmonically on a rigid slab, with imaginary modes and those under 50 cm⁻¹ raised to that, which understates the entropy of what is loosely bound.", "°C": [200, 300, 400], "forward": {"rev-vdW-DF2_zero_point_change_to_the_top_eV": -0.1, "rev-vdW-DF2_prefactor_over_the_top_at_300_°C_per_s": "2.0e+11", "log10_rate_constant_per_s": {"rev-vdW-DF2": [-8.2, -4.8, -2.4], "r²SCAN+rVV10": [-9.2, -5.6, -3.1], "optB88-vdW": [-9.5, -5.9, -3.3], "RPBE": [-9.5, -5.9, -3.3], "range": [1.3, 1.1, 0.9], "range_without_RPBE": [1.3, 1.1, 0.9]}}, "backward": {"rev-vdW-DF2_zero_point_change_to_the_top_eV": -0.12, "rev-vdW-DF2_prefactor_over_the_top_at_300_°C_per_s": "1.4e+11", "log10_rate_constant_per_s": {"rev-vdW-DF2": [1.5, 3.2, 4.4], "r²SCAN+rVV10": [1.0, 2.8, 4.0], "optB88-vdW": [1.2, 2.9, 4.1], "RPBE": [-0.5, 1.5, 2.9], "range": [2.0, 1.7, 1.5], "range_without_RPBE": [0.5, 0.4, 0.4]}}}, "in_rev-vdW-DF2": {"apart": {"SiH4*": "no bond to the slab", "F*": "F to 1 Si", "HF*": "no bond to the slab", "SiH3*": "Si to 1 Si"}, "along_the_path": {"before": {"eV_against_the_top_on_the_structures_mesh": -1.29, "parting_Si1–H3_Å": 1.5, "forming_H3–F6_Å": 3.66, "bonded": "F to 1 Si"}, "top": {"eV_against_the_top_on_the_structures_mesh": 0.0, "parting_Si1–H3_Å": 1.87, "forming_H3–F6_Å": 1.26, "bonded": "Si to 1 Si; F to 1 Si"}, "after": {"eV_against_the_top_on_the_structures_mesh": -1.05, "parting_Si1–H3_Å": 3.54, "forming_H3–F6_Å": 0.95, "bonded": "Si to 1 Si"}}, "at_the_top": {"bonds_to_the_slab_Å": {"Si1–Si(s)": [2.52], "F6–Si(s)": [1.94]}, "own_bonds_Å": {"Si1–H2": 1.5, "Si1–H3": 1.87, "Si1–H4": 1.49, "Si1–H5": 1.5, "H3–F6": 1.26}, "bader_charge_e": -0.5, "bader_charges_e": {"Si1": 1.96, "H2": -0.62, "H3": 0.19, "H4": -0.64, "H5": -0.63, "F6": -0.76}, "work_function_eV": {"clean": 4.58, "with_it": 4.5}, "largest_move_of_a_slab_atom_Å": 0.17, "wavenumbers_cm-1": "1068i 53 84 124 159 195 268 339 436 458 797 814 892 908 1038 2120 2132 2168", "structure_Å": "Si1 0.00 0.00 2.53; H2 1.40 -0.49 2.38; H3 -1.62 0.00 1.59; H4 0.00 1.44 2.92; H5 -0.68 -0.84 3.57; F6 -2.83 0.32 1.61; Si(s) -0.33 -0.22 0.04; Si(s) -2.96 0.58 -0.32"}}, "notes": ["SiH4* is taken as it lands from the gas, with no full bond from its Si to the slab. A form with one may be much lower, and may be the one in which it lands on another face."], "run_times": ["a search for a fragment's poses with the learned potential PET-MAD (89 atoms): 135 s on 16 vCPUs (AMD EPYC).", "a search for a step's saddles with the learned potential PET-MAD (90 atoms): 2,429 s on 16 vCPUs (AMD EPYC).", "rev-vdW-DF2 search for a saddle and its ends in our DFT code, with the learned potential PET-MAD choosing the steps, 2 runs (90 atoms): 334 to 796 s each on 16 vCPUs (AMD EPYC).", "rev-vdW-DF2 relaxation of a slab in our DFT code (84 atoms): 23 s on 16 vCPUs (AMD EPYC).", "rev-vdW-DF2 single point on a slab in our DFT code, with a search for lower electronic states, 3 runs (84 to 90 atoms): 16 to 207 s each on 16 vCPUs (AMD EPYC).", "r²SCAN+rVV10 single point on a slab in our DFT code, with a search for lower electronic states, 2 runs (84 to 90 atoms): 92 to 156 s each on 16 vCPUs (AMD EPYC).", "optB88-vdW single point on a slab in our DFT code, with a search for lower electronic states, 2 runs (84 to 90 atoms): 29 to 54 s each on 16 vCPUs (AMD EPYC).", "RPBE single point on a slab in our DFT code, with a search for lower electronic states, 2 runs (84 to 90 atoms): 34 to 41 s each on 16 vCPUs (AMD EPYC).", "searches for saddles and their ends with a learned potential, and not DFT (90 atoms): 26 s on one shared H100.", "rev-vdW-DF2 force constants of an adsorbate by finite differences in our DFT code (90 atoms): 447 s on 16 vCPUs (AMD EPYC)."]}